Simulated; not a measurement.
{"formula": "Zr6Rh5Au", "space_group": "Immm", "property": "orbital make-up of the electronic states", "method": {"name": "r²SCAN, with Löwdin's projections of the states", "program": "our DFT code", "known_error": "In our tests on 61 crystals, our DFT code and VASP agreed within 0.05 eV on a centre and 1 point on a share nine times in ten, but another choice of orbitals often changes a share by 10 to 60% of itself, and typically moves a centre by 0.1 eV, or by 0.3 for an early metal's d and 0.7 for a metal's p."}, "notes": ["Our DFT code projects the states on free atoms' orbitals, made orthogonal by Löwdin's method, and our own script averages over energy, so counts and shares are approximate.", "A shell's centre is the mean energy of the middle 80% of its filled states, over all its element's atoms, and its marks are the means around their 10% and 90% points. Its count includes its share of the bonds, so a formally empty shell has one too.", "Energies are from the Fermi level, and states are counted down to −12 eV, or −17 for Zr 4d. A shell may have gaps between its marks, so its centre is a mean and needn't be a level. Weight in a distant band can pull a mark far out, and the centre too.", "Densities of states are of both spins, and are converged to about 5%, except beside narrow peaks and in dips. Those at the Fermi level are averaged over about 0.1 eV, so beside a steep edge they take in its tail.", "The rest of the states lies in shells that aren't named, such as most elements' outer s, or in no orbital, as between the atoms. Most metals' empty p shells aren't projected on, so their neighbours' counts and shares take in part of that weight.", "These states are calculated without spin–orbit coupling, which would split Au 5d."], "values": {"filled_shells": {"Zr 4d": {"electrons_per_atom": 2.9, "centre_eV": -2.86, "lower_mark_eV": -5.1, "upper_mark_eV": -0.4}, "Rh 4d": {"electrons_per_atom": 8.3, "centre_eV": -3.2, "lower_mark_eV": -4.4, "upper_mark_eV": -1.6}, "Au 5d": {"electrons_per_atom": 9.5, "centre_eV": -5.85, "lower_mark_eV": -6.1, "upper_mark_eV": -4.1}}, "states_at_the_fermi_level_per_eV_per_atom": 0.91, "mean_states_per_eV_per_atom_in_ranges_from_the_fermi_level": {"−1.5 to 0 eV": 0.55, "−0.3 to 0 eV": 0.67, "0 to 0.3 eV": 1.07, "0 to 1.5 eV": 1.23}, "shares_at_the_fermi_level_percent": {"Zr 4d": 56, "Rh 4d": 29, "Au 5d": 1, "the rest": 14}, "states_at_the_fermi_level_per_eV_per_atom_of_its_element": {"Zr 4d": 1.01, "Rh 4d": 0.64, "Au 5d": 0.13}}, "structure": {"cell": {"a": 4.61, "b": 6.728, "c": 14.023}, "sites": [["Zr", "4g", 0, 0.2444, 0], ["Zr", "8l", 0, 0.2506, 0.3314], ["Rh", "2b", 0, 0.5, 0.5], ["Rh", "4i", 0, 0, 0.161], ["Rh", "4j", 0.5, 0, 0.3215], ["Au", "2c", 0.5, 0.5, 0]], "relaxed_in": "r²SCAN", "starting_structure": "a calculated one from the Alexandria database"}, "ground_state": {"method": "r²SCAN", "program": "our DFT code", "energy_above_hull_meV_per_atom": 101, "magnetic_order": "none"}, "notes_on_the_results": {"notes": ["Within 1.5 eV of the Fermi level the density of states, per eV and atom and averaged over about 0.1 eV, is highest (1.40) at +0.75 eV. Within 1.5 eV of the Fermi level it is lowest (0.30) at −1.30 eV."]}, "run_times": {"this_property": ["Our DFT code, r²SCAN single point with density of states (12 atoms, 8×8×8 k-mesh, 15×15×15 k-mesh for the density of states): 43 s on 16 vCPUs (AMD EPYC)."]}}